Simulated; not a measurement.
{"formula": "LaTl", "space_group": "Pm-3m", "property": "phonon-limited electrical resistivity", "method": {"name": "Harmonic phonons and their coupling to the electrons by linear response in r²SCAN, without spin–orbit coupling, and then the Boltzmann equation, whose result our own script scales to the converged plasma energy", "program": "dft", "known_error": "In our tests it gave 0.35 to 1.6 times the measured resistivities of 37 compounds, and typically 0.85 times."}, "notes": ["The mesh of phonons stands for a supercell 14 Å wide. The electrons' smearing of 0.4 eV, with which the phonons were calculated, can hide a weak charge-density wave. For the sums over the Fermi surface, the phonons and their coupling were interpolated onto a much denser mesh.", "The wire is a square one along an edge of the cubic cell, whose walls scatter every electron diffusely. Wires in other directions may differ: in our two tests on cubic metals, they gave up to 7% more in NiAl, and about twice as much in ReO₃.", "The mean free path isn't scaled to the converged plasma energy, and its convergence with the mesh for the Fermi surface wasn't checked. With an eighth of the points on the mesh for the Fermi surface, the resistivity comes out within 1%, and the wire's differs by under 1%. The full mesh's density of states is within 3% of the converged one. The phonons' own mesh wasn't refined.", "Spin–orbit coupling is left out, which may matter with Tl.", "In our tests on 20 superconductors, λ in r²SCAN was typically 1.5 times the value inferred from experiment."], "values": {"resistivity_300K_microohm_cm": 56, "resistivity_rise_300K_percent_per_K": 0.34, "resistivity_77K_microohm_cm": 13, "resistivity_of_8nm_wire_along_best_of_three_axes_300K_microohm_cm": 89, "current_weighted_mean_free_path_300K_nm": 6.2, "drude_lifetime_300K_fs": 7.0, "electronic_thermal_conductivity_by_wiedemann_franz_300K_W_per_m_K": 13, "plasma_energy_eV": 3.5, "root_mean_square_fermi_speed_1e6_m_per_s": 0.46, "states_of_both_spins_at_fermi_level_per_eV_per_atom": 0.72, "electron_phonon_coupling_lambda": 0.4, "transport_electron_phonon_coupling": 0.62, "phonon_energy_below_which_half_of_the_transport_coupling_lies_meV": 4.6, "phonon_energy_below_which_half_of_the_resistivity_at_77K_lies_meV": 4.3}, "structure": {"cell": {"a": 3.977}, "sites": [["La", "1a", 0, 0, 0], ["Tl", "1b", 0.5, 0.5, 0.5]], "relaxed_in": "r²SCAN", "starting_structure": "a measured one from the Crystallography Open Database"}, "ground_state": {"method": "r²SCAN", "program": "dft", "energy_above_hull_meV_per_atom": 0, "magnetic_order": "none"}, "notes_on_the_results": {"notes": ["In μΩ cm, the resistivity is 1207 times the transport coupling, λ_tr, over the square of the plasma energy in eV, times 0.99 for how fully 300 K excites the phonons, and times 0.94 for the rest: the current favours the states that scatter least, and the bands change within kT of the Fermi level. The rise with temperature and the value at 77 K are by Ziman's formula, which at 77 K lay 10 to 80% above the full Boltzmann equation in our tests."]}, "run_times": {"this_property": ["r²SCAN single point (2 atoms, 128 k-points): 5 s on 4 vCPUs (AMD EPYC).", "r²SCAN relaxation, 2 runs (2 atoms): 7 s (1,458 k-points, 3 steps) and 9 s (3,456 k-points, 2 steps) on 4 vCPUs (AMD EPYC).", "r²SCAN DFPT electron–phonon coupling with its ground state, Boltzmann resistivity and Eliashberg equations (2 atoms, 864 k-points, 32-point q-mesh, 23,328-point fine k- and q-mesh): 2.5 min on 16 vCPUs (AMD EPYC).", "Together these used 42 vCPU-minutes."]}}